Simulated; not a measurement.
{"formula": "CuSbS2", "space_group": "Pnma", "property": "relaxed structure and ground state", "method": {"name": "BEEF-vdW", "program": "VASP 6.6.1", "in_general": "The crystal is relaxed with density functional theory in VASP, a plane-wave PAW code, using BEEF-vdW, a nonlocal van der Waals functional that was trained on molecules, solids and surfaces, with spin. DFT starts from a learned potential's guess (PET-MAD or PET-OMat) where that lies near the starting structure, and from the starting structure too where the guess goes far. A few collinear magnetic orders are tried wherever a moment survives, and the relaxation keeps the starting symmetry unless such an order lowers it. All this is at 0 K, for perfectly ordered crystals, without zero-point energy, spin–orbit coupling or a Hubbard U. VASP gives the energies, forces and stresses, and our own optimiser moves the atoms and the cell, with the stress corrected for the finite cutoff."}, "values": {"volume_Å3_per_atom": 22.21, "density_g_per_cm3": 4.66, "formation_energy_eV_per_atom": -0.258, "band_gap_eV": 0.82, "least_direct_gap_eV": 0.82, "magnetic_order": "none"}, "structure": {"cell": {"a": 6.19, "b": 3.863, "c": 14.859}, "sites": [["Cu", "4c", 0.2558, 0.25, 0.1724], ["Sb", "4c", 0.2617, 0.25, 0.9317], ["S", "4c", 0.1311, 0.25, 0.3217], ["S", "4c", 0.3706, 0.25, 0.5989]], "relaxed_in": "BEEF-vdW", "starting_structure": "a measured one from the Crystallography Open Database", "before_relaxation": {"space_group": "Pnma", "cell": {"a": 6.016, "b": 3.797, "c": 14.499}, "sites": [["Cu", "4c", 0.2463, 0.25, 0.1721], ["Sb", "4c", 0.2755, 0.25, 0.9364], ["S", "4c", 0.131, 0.25, 0.3213], ["S", "4c", 0.376, 0.25, 0.596]]}}, "measured": ["Measured at an unlisted temperature: a = 6.016 Å, b = 3.797 Å and c = 14.499 Å (Razmara et al., Mineralogical Magazine, 1997; COD 9009503). The relaxed volume is 7.3% larger. In the measured cell, the relaxed fractional coordinates put every atom within 0.11 Å of its measured place."], "notes_on_the_results": {"notes": ["Relaxed CuSbS₂: space group Pnma, 16 atoms in the primitive cell, 22.21 Å³ per atom, 4.66 g/cm³", "Neighbours: Cu has 4 S (1 at 2.33 and 3 at 2.35 Å) [CuS₄ tetrahedron]. Sb has 5 S (1 at 2.46, 2 at 2.62 and 2 at 3.25 Å) [SbS₃ trigonal pyramid; 1 more S at 3.80 Å]. S1 has 2 Cu at 2.33 and 2.35 Å (111° apart) and 2 Sb at 2.62 Å. S2 has 2 Cu at 2.35 Å and 3 Sb (1 at 2.46 and 2 at 3.25 Å). The shortest Cu–Sb distance is 3.58 Å, Cu–Cu 3.86 Å and Sb–Sb 3.86 Å.", "The strongest bonds, judged by their lengths, form layers, and the shortest contact between those is Sb–S at 3.25 Å.", "Formation energy: −0.258 eV per atom, from fcc Cu (space group Fm-3m), rhombohedral Sb (space group R-3m) and orthorhombic S₈ (space group Fddd).", "Magnetism: no moments survive from a start with parallel spins.", "Band gap (BEEF-vdW): 0.82 eV, direct, at a point near k = (0.15, 0, 0). The valence bands are as high at Γ, to within 0.01 eV. Here k is in the reciprocal axes of the conventional cell."]}, "run_times": {"this_calculation": ["VASP, BEEF-vdW single point, 2 runs (16 atoms): 66 s (16 k-points, spin-polarised, light settings) and 1.7 min (64 k-points) on 32 vCPUs (Intel Xeon).", "The learned potential PET-OMat, finite-difference Hessian to precondition DFT's relaxation, 2 runs (16 atoms): 7 to 12 s each on 4 vCPUs (AMD EPYC).", "VASP, BEEF-vdW relaxation, 2 runs (16 atoms): 4.3 min (56 k-points, 3 steps) and 5.8 min (24 k-points, 7 steps) on 32 vCPUs (Intel Xeon).", "VASP, BEEF-vdW single point with band energies (16 atoms, 56 k-points, bands at 115 k-points): 4.7 min on 32 vCPUs (Intel Xeon).", "Together these used 9.4 vCPU-hours."]}}